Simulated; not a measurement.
{"formula": "Co2RhGa3", "space_group": "P4/mmm", "property": "magnetic ground state among collinear orders", "method": {"name": "r²SCAN", "program": "dft", "known_error": "On metals of V to Ni other than oxides and halides in our tests, it told rightly whether a magnet has a net moment or is an antiferromagnet in 82 of 96, made strong magnets' net moments 14% too large on average, and gave moments to 13 of 22 that have no magnetic order. Its competing phases and elements may have used any of our builds. Put on one zero, their energies agreed within 0.13 meV per atom in nine of ten, but about one magnetic run in fifty ended in another state."}, "notes": ["The moments are spins alone, and a site's is that within a sphere whose radius is about 0.4 of its atom's shortest bond.", "r²SCAN puts the magnetic metals Cr, Fe and Co too low in energy beside many of their compounds, so one that has been made can seem unstable, most of all where that element is among its competing phases.", "Plain r²SCAN's moments in the antiferromagnetic metals that we tested were about right where the measured ones are large, but 1 to 2 μB too high where those are about 2 μB or less. Plain r²SCAN also gives moments, small or large, to many metals that have no magnetic order."], "caution": "Some of these results are doubtful; see the notes after them.", "values": {"magnetic_order": "antiferromagnetic", "kind_of_order_is_decided_in_this_method": true, "net_moment_μB_per_formula_unit": 0.0, "site_moments_μB": {"Co": [0.77, -0.77]}, "list_of_orders": [{"order": "the ground state's order (spins opposed in all of the Co–Co pairs at 2.80 Å, none at 2.91 Å and all at 5.90 Å)", "energy_meV_per_magnetic_atom": -16.0}, {"order": "spins opposed in all of the Co–Co pairs at 2.80 Å, none at 2.91 Å and none at 5.90 Å", "energy_meV_per_magnetic_atom": -12.0}, {"order": "spins opposed in none of the Co–Co pairs at 2.80 Å, half at 2.91 Å and none at 5.90 Å", "energy_meV_per_magnetic_atom": -11.1}, {"order": "spins opposed in none of the Co–Co pairs at 2.80 Å, half at 2.91 Å and all at 5.90 Å", "energy_meV_per_magnetic_atom": -3.8}, {"order": "parallel spins", "energy_meV_per_magnetic_atom": 0}]}, "structure": {"cell": {"a": 2.934, "c": 8.57}, "sites": [["Co", "2g", 0, 0, 0.3392], ["Rh", "1a", 0, 0, 0], ["Ga", "1d", 0.5, 0.5, 0.5], ["Ga", "2h", 0.5, 0.5, 0.1805]], "relaxed_in": "r²SCAN", "starting_structure": "a calculated one from the Alexandria database"}, "ground_state": {"method": "r²SCAN", "program": "dft", "energy_above_hull_meV_per_atom": 5}, "notes_on_the_results": {"notes": ["By their coarse meshes of k-points, the list's energies can be several meV off.", "Spins are opposed in all of the Co–Co pairs at 2.76 Å and in none at 2.93 Å. The spins form alternating (001) layers, 2.8 to 5.8 Å apart.", "This is the lowest state found from 13 collinear starts. The list's distances and energies, per Co, are from rougher runs with fewer k-points, on the structure relaxed from parallel spins. With the two compared states relaxed and with the full k-points, this state lies 18.7 meV per Co below parallel spins. The list leaves out further states, from +1.7 up."]}}